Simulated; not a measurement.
{"formula": "Cs3RbCd2H8", "space_group": "P-3m1", "property": "Bader charges", "method": {"name": "r²SCAN, with Bader's analysis of the density", "program": "our DFT code", "known_error": "In our tests on over 100 crystals, our DFT code's and VASP's mean charges of an element differed by 0.01 e in the median, and by about 0.3 e at most, in perchlorates, where our DFT code's match a calculation with all the electrons."}, "notes": ["Sites are numbered by element in the order of the structure's list, and are given only where an element's atoms differ by 0.05 e or more.", "A Bader charge is not an oxidation state: in a salt it's usually smaller, and in an alloy it also counts how the atoms share the space.", "Our own script averages the atoms' charges, and gives any maximum of the density on a bond between two like atoms of a non-metal or metalloid to those atoms.", "The remaining notes are on the crystal's structure and ground state.", "The gap in r²SCAN is typically 20 to 30% too narrow, by our tests."], "structure": {"cell": {"a": 6.624, "c": 8.69}, "sites": [["Cs", "1a", 0, 0, 0], ["Cs", "2d", "1/3", "2/3", 0.3201], ["Rb", "1b", 0, 0, 0.5], ["Cd", "2d", "1/3", "2/3", 0.7792], ["H", "2d", "1/3", "2/3", 0.9847], ["H", "6i", 0.1847, 0.8153, 0.6982]], "relaxed_in": "r²SCAN", "starting_structure": "a calculated one from the Alexandria database"}, "values": {"mean_charges_e": {"Cs": 0.81, "Rb": 0.78, "Cd": 0.53, "H": -0.54}, "charges_of_unlike_sites_e": {"H1": -0.49, "H2": -0.55}, "mean_basin_volumes_Å3": {"Cs": 42.2, "Rb": 28.4, "Cd": 26.5, "H": 15.3}}, "ground_state": {"method": "r²SCAN", "program": "our DFT code", "energy_above_hull_meV_per_atom": 23, "magnetic_order": "none"}, "run_times": {"this_property": ["Our DFT code, r²SCAN single point with Bader charges (14 atoms, 144 k-points): 21 s on 4 vCPUs (Intel Xeon)."]}}